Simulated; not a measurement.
{"formula": "LaHPo", "space_group": "P-6m2", "property": "refractive index and optical absorption", "method": {"name": "r²SCAN by independent particles, moved to HSE06's gap, without excitons, local fields, phonons or spin–orbit coupling", "program": "dft", "known_error": "In our tests on 54 crystals with direct gaps over 1.2 eV, it missed the refractive index measured below the gap by 3% on average, while Abbe numbers were about a quarter too high, and absorption near the edge was often only half the measured."}, "notes": ["If p, d or f levels of Po form a band edge, spin–orbit coupling mixes them, which can shrink the spread between polarisations. r²SCAN misplaces the f levels of La, so the transitions from or to them are unreliable.", "The onsets share the error of HSE06's gap. We have no test against measurement on compounds of Po or At, and in our tests on 56 of Tl, Pb or Bi, HSE06 without spin–orbit coupling missed the measured gap by 0.5 eV on average, and was usually too wide.", "The remaining notes are on the crystal's structure and ground state.", "Nearly all the compounds of Po from which the hull is built are copies of like elements' compounds, so a missing competing phase is likelier than usual.", "Without spin–orbit coupling, the gap in r²SCAN of a compound of Pb, Bi or Po can be far wider than the real one, as it is in PbTe and Bi₂Te₃.", "With spin–orbit coupling a gap in r²SCAN is usually too narrow, so it needn't be nearer the real one than the gap without."], "caution": "Some of these results are doubtful; see the notes after them.", "structure": {"cell": {"a": 4.294, "c": 4.568}, "sites": [["La", "1a", 0, 0, 0], ["H", "1c", "1/3", "2/3", 0], ["Po", "1f", "2/3", "1/3", 0.5]], "relaxed_in": "r²SCAN", "starting_structure": "a guess, made by putting other elements into another crystal's structure, with its cell estimated from like compounds, by learned potentials and a fit to DFT's volumes"}, "values": {"refractive_index_at_long_wavelengths": 2.98, "electronic_permittivity": 8.87, "refractive_index_at_589_nm": 3.37, "refractive_index_at_589_nm_by_polarisation": {"across c": 3.3, "along c": 3.5}, "birefringence_at_long_wavelengths": 0.177, "birefringence_at_589_nm": 0.201, "abbe_number": null, "onset_of_direct_absorption_at_1_per_μm_eV": 2.54, "onset_above_band_gap_eV": 0.3, "onset_of_direct_absorption_at_10_per_μm_eV": 2.86, "direct_absorption_at_589_nm_per_μm": 0, "efficiency_of_an_ideal_solar_cell_0.5_μm_thick_by_direct_absorption_percent": 10.0}, "ground_state": {"method": "r²SCAN", "program": "dft", "energy_above_hull_meV_per_atom": 0, "magnetic_order": "none"}, "notes_on_the_results": {"notes": ["Every transition is moved up by 0.36 eV, which makes the least direct gap 2.53 eV, as in HSE06. The band gap in HSE06 is 2.24 eV, and without phonons nothing is absorbed between the two.", "The transition across r²SCAN's least direct gap, at Γ, is allowed: its Kane energy 2|p|²/m is 5.84 eV, as a mean over polarisations (8.8 across c and 0.00 along c). That is summed over the 2 transitions within about 0.03 eV of the lowest.", "Some polarisation reaches 1 per μm at 2.53 eV, and at 2.83 eV all of them do, a spread of 0.30 eV. By axis, it is first reached at 2.53 eV across c and 2.83 eV along c.", "Up to 10 eV, the mean ε₂, smoothed by 0.1 eV, has peaks of 16 at 3.8 eV, 15 at 4.4 eV and 4.4 at 8.7 eV.", "The mean index rises by 0.5360 from 656 to 486 nm, for an Abbe number of 4.4, which doesn't count, since the crystal absorbs at or near those wavelengths.", "Sunlight (AM1.5G) offers 10.0 mA/cm² above the band gap of 2.24 eV, of which a film 500 nm thick on a mirror, with no reflection at its front, absorbs 5.7 by direct transitions. With only the radiative loss of a perfect absorber with that gap, a film's efficiency would be 10.0%.", "Spin–orbit coupling, which is left out, narrows the least direct gap by 0.61 eV, and may move the onsets by as much. The absorption at 589 nm could then be much stronger. A solar cell's efficiency could be far from this one."]}, "run_times": {"this_property": ["HSE06 single point with band energies (3 atoms, 135 k-points, bands at 5 k-points): 14 s on 16 vCPUs (Intel Xeon).", "r²SCAN single point with independent-particle optics, 2 runs (3 atoms, 294 k-points): 12 s (1 k-point for the optics, 19 empty bands) and 67 s (27 empty bands, k·p interpolation between the k-points) on 4 vCPUs (Intel Xeon).", "Together these used 9.0 vCPU-minutes."]}}